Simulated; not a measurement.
{"formula": "Ag2CuSiTe4", "space_group": "I-4", "property": "plasma frequency and Fermi velocity", "method": {"name": "r²SCAN+rVV10", "program": "The DFT code and BoltzTraP2 26.3.1", "known_error": "In our tests on 28 metals, its plasma frequencies missed the measured ones by 13% in the median and were mostly too high, most of all in the magnets Fe and FeSn, at 1.7 and 2.6 times the measured."}, "notes": ["BoltzTraP2 interpolated the bands from 146 irreducible k-points. The sums over the Fermi surface are at 300 K, without spin–orbit coupling. The plasma frequency is Drude's, unscreened. All electrons are taken to have one mean free path λ, which isn't calculated. Correlations that make electrons heavier are left out."], "values": {"plasma_frequency_eV": 2.57, "rms_fermi_velocity_1e5_m_per_s": 2.96, "resistivity_times_mean_free_path_1e-16_ohm_m2": 25.6, "lowest_plasma_frequency_eV": 2.52, "highest_plasma_frequency_eV": 2.6, "resistivity_times_mean_free_path_along_best_axis_1e-16_ohm_m2": 24.1, "resistivity_times_mean_free_path_along_worst_axis_1e-16_ohm_m2": 29.1}, "structure": {"cell": {"a": 6.202, "c": 11.744}, "sites": [["Ag", "2a", 0, 0, 0], ["Ag", "2c", 0, 0.5, 0.25], ["Cu", "2b", 0, 0, 0.5], ["Si", "2d", 0, 0.5, 0.75], ["Te", "8g", 0.2212, 0.252, 0.6237]], "relaxed_in": "r²SCAN+rVV10", "starting_structure": "a calculated one from the Alexandria database"}, "ground_state": {"method": "r²SCAN+rVV10", "program": "dft", "energy_above_hull_meV_per_atom": 19, "magnetic_order": "none"}, "notes_on_the_results": {"notes": ["The plasma frequency is 2.60 eV in the ab plane and 2.52 along c, with a root mean square of 2.57. On their own k-mesh, these sums have 0.81 states per eV and atom at the Fermi level.", "The resistivity times λ is 24.1 × 10⁻¹⁶ Ω m² in the ab plane and 29.1 along c, with a harmonic mean of 25.6."]}, "run_times": {"this_property": ["r²SCAN+rVV10 single point with band energies, 3 runs (8 atoms, 200 k-points): from 10 s (bands at 67 k-points) to 19 s (bands at 320 k-points) on 16 vCPUs (AMD EPYC), summing to 44 s.", "BoltzTraP2, band interpolation and Boltzmann transport, 2 runs (8 atoms): 3 s (3 bands, 67 irreducible k-points) and 3 s (4 bands, 146 irreducible k-points) on 4 vCPUs (AMD EPYC).", "Together these used 12 vCPU-minutes."]}}